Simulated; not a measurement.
{"formula": "Tl2TeBr6", "space_group": "P4/mnc", "property": "band gap", "method": {"name": "HSE06, without phonons or spin–orbit coupling, but for the values that name the coupling", "program": "dft", "known_error": "In our tests on ten halides of Tl or Pb, HSE06 without spin–orbit coupling missed the measured gap by 0.3 eV on average, either way."}, "notes": ["The change that spin–orbit coupling makes to the gap is from HSE06 made self-consistent with it.", "In our tests on five halides of Tl or Pb, HSE06's gap with the coupling was 0.4 to 1.0 eV narrower than the measured one."], "values": {"band_gap_eV": 2.63, "gap_type": "indirect", "valence_top_at": "M", "conduction_bottom_at": "R", "least_direct_gap_eV": 2.84, "least_direct_gap_at": "R", "band_gap_with_spin_orbit_eV": 2.44, "least_direct_gap_with_spin_orbit_eV": 2.6}, "measured": ["Measured: optical gap 2.06 eV (optical)."], "structure": {"cell": {"a": 7.28, "c": 10.987}, "sites": [["Tl", "4d", 0, 0.5, 0.25], ["Te", "2a", 0, 0, 0], ["Br", "4e", 0, 0, 0.2476], ["Br", "8h", 0.2052, 0.3097, 0]], "relaxed_in": "r²SCAN+rVV10", "starting_structure": "a measured one from the Crystallography Open Database"}, "ground_state": {"method": "r²SCAN+rVV10", "program": "dft", "energy_above_hull_meV_per_atom": 0, "band_gap_eV": 2.21, "band_gap_with_spin_orbit_eV": 2.04, "magnetic_order": "none"}, "run_times": {"this_property": ["HSE06 single point with band energies (18 atoms, 32 k-points, bands at 1 k-point): 31 s on 32 vCPUs (Intel Xeon).", "HSE06 single point with band energies (18 atoms, 8 k-points, bands at 1 k-point): 21 s on 16 vCPUs (AMD EPYC).", "HSE06+SOC single point with band energies (18 atoms, 8 k-points, bands at 1 k-point): 65 s on 32 vCPUs (AMD EPYC).", "Together these used 57 vCPU-minutes."]}}